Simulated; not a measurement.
{"formula": "AgAlTeSe", "space_group": "I2_12_12_1", "property": "point defect", "of": {"defect": "Ag vacancy"}, "method": {"name": "DD-RSH-CAM supercell at one k-point, with the atoms held where r²SCAN+rVV10 left them after a search in PBEsol, and corrected for its size", "program": "VASP 6.6.1, with our DFT code for the band gap and the permittivities, and pydefect 0.10.1 for the correction"}, "notes": ["Charges from +1 to −1 were calculated, in a supercell of 48 atoms whose images lie 11.4 Å apart. There, at one mean-value k-point, away from Γ, VASP relaxed six defect structures with PBEsol, and then, with r²SCAN+rVV10, the best at each charge that the defect held. A relaxation stops, often at its first step in the second functional, once it is predicted to gain under 4 meV more in the first or 8 meV in the second, and that gain is counted. One that runs out of steps may have up to 50 meV left. The size correction (after Kumagai and Oba) uses a static permittivity of 8.8 to 9.2 by axis.", "A shallow level's depth isn't the hybrid's own, since the model takes its mass and permittivity from the study in r²SCAN.", "The remaining notes are on the crystal's structure and ground state.", "r²SCAN+rVV10 puts Cu's and Ag's filled d levels too high, so such a compound's gap is typically 0.6 to 1.1 eV too narrow, and can close.", "With spin–orbit coupling a gap in r²SCAN+rVV10 is usually too narrow, so it needn't be nearer the real one than the gap without."], "caution": "Some of these results are doubtful; see the notes after them.", "structure": {"cell": {"a": 6.078, "b": 6.281, "c": 11.382}, "sites": [["Ag", "4c", 0, 0.25, 0.1107], ["Al", "4c", 0, 0.25, 0.6164], ["Te", "4a", 0.7328, 0, 0.25], ["Se", "4b", 0.25, 0.9593, 0]], "relaxed_in": "r²SCAN+rVV10", "starting_structure": "a calculated one, made by putting other elements into a structure from the Materials Project or the Crystallography Open Database and relaxing it with the learned potential PET-OMat"}, "values": {"host_band_gap_eV": 2.51, "stable_charges": [0, -1], "transition_levels": [{"charges": "0/-1", "above_valence_band_eV": 0.1, "below_conduction_band_eV": 2.42, "kind": "shallow acceptor"}]}, "ground_state": {"method": "r²SCAN+rVV10", "program": "our DFT code", "energy_above_hull_meV_per_atom": 27, "magnetic_order": "none"}, "notes_on_the_results": {"notes": ["VASP then ran DD-RSH-CAM on two of the defect's structures and on the perfect cell, with the atoms held. Those are the states that were stable in r²SCAN or might become so, and the hybrid hasn't tested any other charge. The valence-band top is the perfect cell's highest level, moved by r²SCAN's step from its k-point to the true top, and the gap of 2.5 eV is DD-RSH-CAM's by our DFT code. These values leave out spin–orbit coupling, which narrows the ground state's gap by 0.14 eV. DD-RSH-CAM's share of exact exchange falls from 100% at short range to 14% at long range, which is the inverse of the crystal's electronic permittivity, and is half way between at 0.4 Å.", "As the Fermi level rises through the gap, the defect's charge goes from 0 to −1. (0/−1) is shallow: no deeper state of its hole was found, and a hydrogen-like model with a calculated band mass of 0.57 free-electron masses binds it by roughly 0.095 eV. No positive state was found to be stable in the gap.", "Counting from the valence-band top, the study from r²SCAN+rVV10's energies, in HSE06's gap of 2.1 eV, has (0/−1) shallow, about 0.095 eV from the valence-band top by a hydrogen-like model.", "At a charge of −1, its 2 nearest Se (at first 2.69 Å away) move about 0.1 Å inwards, and its 2 nearest Te (at first 2.76 Å away) move about 0.3 Å inwards.", "In DD-RSH-CAM some of the charge is in a band at a charge of 0, so that state is left out.", "These further numbers aren't settled. A state at a charge of 0 isn't counted, since some of the charge is in a band. If it is counted, then by DD-RSH-CAM's own states, at 0 and −1, (0/−1) lies 0.30 eV above the valence-band top. The energy of so spread a hole depends on the cell. At its one k-point, the perfect crystal's highest filled level lies 0.08 eV below the valence-band top, and the hole gains up to 0.24 eV by exchange with itself."], "on_the_method": {"known_error": "This sort of defect wasn't checked systematically, but donors' levels deeper than 0.1 eV were 0.4 eV from measured ones on average, and anion vacancies' 0.2 eV."}}, "run_times": {"this_property": ["Our DFT code, r²SCAN DFPT permittivity and Born charges with their ground state (8 atoms, 72 k-points, further k-points of its own for the field's response): 24 s on 16 vCPUs (AMD EPYC).", "Our DFT code, RPA@r²SCAN dielectric matrix at one q-point with its ground state (8 atoms, 4 k-points, 906 empty bands, 150 eV screening cutoff): 24 s on 16 vCPUs (AMD EPYC).", "Our DFT code, DD-RSH-CAM single point (8 atoms, 48 k-points): 49 s on 16 vCPUs (AMD EPYC).", "Our DFT code, DD-RSH-CAM's screened stand-in single point with band energies (8 atoms, 48 k-points, bands at 3 k-points): 90 s on 16 vCPUs (AMD EPYC).", "Our DFT code, r²SCAN single point, 2 runs (8 atoms): 12 s (48 k-points) and 19 s (180 k-points) on 4 vCPUs (AMD EPYC).", "Our DFT code, r²SCAN single point with band energies, 2 runs (8 atoms, 48 k-points): 9 s (bands at 4 k-points) and 21 s (bands at 76 k-points) on 4 vCPUs (AMD EPYC).", "Our DFT code, HSE06 single point with band energies (8 atoms, 48 k-points, bands at 2 k-points): 57 s on 16 vCPUs (AMD EPYC).", "Our DFT code, r²SCAN single point with band energies (8 atoms, 5×5×5 k-mesh, bands at 4 k-points): 12 s on 4 vCPUs (AMD EPYC).", "Our DFT code, r²SCAN DFPT Γ-point phonons, permittivity and Born charges with their ground state (8 atoms, 72 k-points, 6×6×6 k-mesh for the density and further k-points of its own for the field's response): 56 s on 16 vCPUs (AMD EPYC).", "pydefect, finite-size charge corrections, 6 runs: 2 to 3 s each on 4 vCPUs (Intel Xeon), summing to 13 s.", "Its runs, timed or not, include those on the perfect crystal, and the semilocal search for the defect's structures."]}}